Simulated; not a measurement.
{"property": "binding energies and charge levels of a defect pair", "host": "zinc-blende GaAs", "formula": "GaAs", "space_group": "F-43m", "defect": "Ga on a site of As next to Mg on a site of Ga", "symbol": "Ga_As–Mg_Ga", "method": "The defects' values and the gaps are calculated by DFT, and not measured. The main ones are the hybrid HSE06's, with r²SCAN's beside them where those were obtained. The program is the DFT code, a plane-wave PAW code, at 420 eV, with one mean-value k-point in each supercell. In every functional the cell is held at r²SCAN's lattice, and the host's sites and the distances between them are r²SCAN's. At each charge r²SCAN relaxed many starts in the small cell (sites, bonds made or broken, spins and random moves), and the best of those in the main cell. HSE06 then relaxed the best few at the charges that might be stable, with further starts where a carrier might settle on one atom. In the main cell the lowest states' energies add r²SCAN's change from that k-point to a 2×2×2 mesh. Charged cells have Kumagai and Oba's correction (Phys. Rev. B 89, 195205), by our own code, with the static permittivity. Band edges are the perfect crystal's in the same functional, a hybrid's from a coarse mesh plus r²SCAN's change to a fine one, and they aren't shifted to the measured gap. As a check of the size, r²SCAN's lowest structures were relaxed again in the large cell. There is no spin–orbit coupling, dispersion term or vibrational energy. Each run's spin is collinear and fixed. Open shells with no net spin were tried only on dangling bonds in a covalent crystal, or where some moments had turned over by themselves. Holes on separate anions were mostly tried only with parallel spins, so their net spin is undecided.", "known_error": "Against 60 measured levels of pairs, most of them in Si and none a deep one in an oxide, this method's HSE06 missed by 0.09 eV on average and by at most 0.42, so close levels or spins may be in the wrong order, and 14 of the 60 came out metastable or at or beyond a band's edge. Against 18 measured binding energies HSE06 missed by 0.21 eV on average and by at most 0.74, nearly always binding too strongly. Other functionals' values weren't checked against measurements. Levels in wide-gap oxides and nitrides are probably less sure, since they move with the share of exact exchange. The large cell moved about 95% of r²SCAN's levels and bindings by 0.09 eV or less, though it tends to move a layered host's further. Searching 61 defects again, with three times the random moves, found a lower state in HSE06 for 5 of them, by 0.2 to 0.5 eV, and at 7 of 183 stable charges.", "definitions": "The two parts are nearest neighbours of their kinds of site, and an interstitial lies beside its partner or on an atom beside it. A binding energy is the separate parts' energy less the pair's, so it's positive where they attract. At a fixed charge the parts share it in the cheapest way that their counted states allow, which may leave a hole (h⁺) or an electron (e⁻) to the crystal. At a given Fermi level each has its own stable charge, and electrons come and go at that level. A neutral defect is the lowest of its neutral state and its charged ones with their carriers given to the crystal, at the band's edge or self-trapped. Each charge has the lowest sites, shape and spin that were found for it, so a level may join states on unlike sites. Levels are thermodynamic. Stable charges, structures and unlabelled values are HSE06's. A level at or just beyond an edge is of a localised state, and may lie inside the real gap, above all where HSE06's is too narrow. Another functional's values are for the same charges, from its own valence band, and may lie outside its own gap. They're left out where no such state was obtained in it, or its lowest isn't counted. A state isn't counted if a carrier has over 30% of its weight spread on the far half of the atoms, so shallow, hydrogen-like levels are missing, and such a donor or acceptor shows as charged across the gap. Nor is one in which the host breaks down at an extreme charge, by joining its anions with more holes than the parts bring or by further atoms leaving their sites, though most that have a milder charge's shape do count, as do most pairs with v_O at +2. Such states weren't searched in full. A state's energy is its cell's less the perfect cell's, with its electrons exchanged at the valence band's top and no reservoir for its atoms. Its nearest atoms are in Å from its middle. An atom's moment is the spin in its share of the cell, which can be a neighbour's dangling bond's. A small v is a vacancy.", "notes_with_values_in_HSE06_unless_they_name_another_method": ["Some of these results are doubtful; see the notes after them."], "band_gap_eV": {"HSE06": 1.35, "r2SCAN": 0.96}, "binding_energies": {"at_fixed_charge": [{"reaction": "Ga_As(+1) + Mg_Ga(-1) + 3 h⁺ → Ga_As–Mg_Ga(+3)", "binding_eV": {"HSE06": 0.71}}, {"reaction": "Ga_As(+1) + Mg_Ga(-1) → Ga_As–Mg_Ga(0)", "binding_eV": {"HSE06": 0.65, "r2SCAN": 0.55, "r2SCAN_in_the_large_cell": 0.51}}, {"reaction": "Ga_As(0) + Mg_Ga(-1) → Ga_As–Mg_Ga(-1)", "binding_eV": {"HSE06": 0.58, "r2SCAN": 0.41, "r2SCAN_in_the_large_cell": 0.43}}, {"reaction": "Ga_As(-1) + Mg_Ga(-1) → Ga_As–Mg_Ga(-2)", "binding_eV": {"HSE06": -0.28, "r2SCAN": -0.33, "r2SCAN_in_the_large_cell": -0.34}}], "by_fermi_level_in_HSE06": [{"fermi_level": "the valence band's top", "reaction": "Ga_As(+1) + Mg_Ga(-1) → Ga_As–Mg_Ga(+3) + 3 e⁻", "binding_eV": {"HSE06": 0.71}}, {"fermi_level": "mid-gap", "reaction": "Ga_As(-1) + Mg_Ga(-1) → Ga_As–Mg_Ga(-1) + e⁻", "binding_eV": {"HSE06": 0.34}}, {"fermi_level": "the conduction band's bottom", "reaction": "Ga_As(-2) + Mg_Ga(-1) → Ga_As–Mg_Ga(-2) + e⁻", "binding_eV": {"HSE06": -0.92}}], "between_neutral_defects_in_HSE06": {"binding_eV": {"HSE06": 0.84}, "with_their_carriers_in_the_crystal": ["Mg_Ga(-1)"]}}, "stable_charges_in_HSE06": [3, 0, -1, -2], "charge_transition_levels": [{"transition": "(+3/0)", "above_valence_band_eV": {"HSE06": 0.02, "r2SCAN": -0.25, "r2SCAN_in_the_large_cell": -0.25}, "below_conduction_band_in_HSE06_eV": 1.33}, {"transition": "(0/-1)", "above_valence_band_eV": {"HSE06": 0.26, "r2SCAN": 0.14, "r2SCAN_in_the_large_cell": 0.12}, "below_conduction_band_in_HSE06_eV": 1.08}, {"transition": "(-1/-2)", "above_valence_band_eV": {"HSE06": 1.29, "r2SCAN": 1.0, "r2SCAN_in_the_large_cell": 1.01}, "below_conduction_band_in_HSE06_eV": 0.05}], "levels_of_metastable_charges_between": [{"transition": "(+3/+2)", "above_valence_band_eV": {"HSE06": 0.27}, "below_conduction_band_in_HSE06_eV": 1.08}], "parts_alone": {"Ga_As": {"stable_charges_in_HSE06": [1, 0, -1, -2], "charge_transition_levels": [{"transition": "(+1/0)", "above_valence_band_eV": {"HSE06": 0.2, "r2SCAN": 0.0, "r2SCAN_in_the_large_cell": 0.04}, "below_conduction_band_in_HSE06_eV": 1.15}, {"transition": "(0/-1)", "above_valence_band_eV": {"HSE06": 0.44, "r2SCAN": 0.26, "r2SCAN_in_the_large_cell": 0.23}, "below_conduction_band_in_HSE06_eV": 0.91}, {"transition": "(-1/-2)", "above_valence_band_eV": {"HSE06": 0.71, "r2SCAN": 0.53, "r2SCAN_in_the_large_cell": 0.54}, "below_conduction_band_in_HSE06_eV": 0.63}]}, "Mg_Ga": {"stable_charges_in_HSE06": [-1], "charge_transition_levels": []}}, "states": [{"method": "HSE06, with r²SCAN's change to the finer mesh in its energy", "charge": 3, "stable_for_fermi_levels_eV": [0.0, 0.02], "net_spin_μB": 0, "structure": "One Mg lies between the sites, with 3 As at 2.73 to 2.74 Å and 6 Ga at 2.78 to 3.25 Å. A 4-fold site of As is empty, 1.93 Å from the Mg.", "energy_eV": {"HSE06": 2935.889}, "of_which_Kumagai_Oba_correction_eV": 0.673, "nearest_atoms": ["Mg -0.56 0.56 -0.55", "Ga 2.16 0.97 -0.97", "Ga -0.98 -2.17 -0.98", "Ga -0.98 0.98 2.18", "As -2.32 2.32 0.56", "As -2.32 -0.56 -2.32", "As 0.57 2.32 -2.32", "Ga 2.21 -2.21 2.21", "Ga -3.77 0.86 -0.86", "Ga -0.86 3.77 -0.87", "Ga -0.86 0.87 -3.77"], "next_state_found": {"method": "HSE06", "higher_by_eV": {"HSE06": 0.45}, "net_spin_μB": 0, "structure": "One Ga lies between the sites, with 3 As at 2.70 to 2.91 Å, 4 Ga at 2.83 to 3.46 Å and 1 Mg at 2.97 Å. One Mg lies 0.66 Å from a 4-fold site of Ga, with 3 As at 2.46 to 2.56 Å and 1 Ga at 2.97 Å. A 4-fold site of As is empty, 1.69 Å from the Ga and 3.11 Å from the Mg. Those two atoms are 2.97 Å apart."}}, {"method": "HSE06, with r²SCAN's change to the finer mesh in its energy", "charge": 2, "stable_for_fermi_levels_eV": null, "net_spin_μB": 1, "structure": "One Mg lies between the sites, with 3 As at 2.50 to 2.57 Å and 4 Ga at 2.96 to 3.15 Å. One Ga lies between the sites, with 1 As at 2.70 Å, 2 Ga at 2.70 Å and 1 Mg at 3.15 Å. A 4-fold site of As is empty, 3.96 Å from the Mg and 1.20 Å from the Ga. A 4-fold site of Ga is empty, 1.51 Å from the Mg and 1.73 Å from the Ga. The two empty sites are 2.45 Å apart. Those two atoms are 3.15 Å apart. Its largest moments, in μB, are 0.24 on Ga, 0.17 on Ga and 0.15 on Ga.", "energy_eV": {"HSE06": 2936.162}, "of_which_Kumagai_Oba_correction_eV": 0.275}, {"method": "HSE06, with r²SCAN's change to the finer mesh in its energy", "charge": 1, "stable_for_fermi_levels_eV": null, "net_spin_μB": 0, "structure": "One Ga lies 0.50 Å from a 4-fold site of As, with 3 Ga at 2.39 to 2.60 Å and 1 Mg at 3.11 Å. One Mg lies on a 4-fold site of Ga, with 3 As at 2.50 to 2.52 Å and 1 Ga at 3.11 Å. Those two atoms are 3.11 Å apart.", "energy_eV": {"HSE06": 2935.953}, "of_which_Kumagai_Oba_correction_eV": 0.041}, {"method": "HSE06, with r²SCAN's change to the finer mesh in its energy", "charge": 0, "stable_for_fermi_levels_eV": [0.02, 0.26], "net_spin_μB": 1, "structure": "One Mg lies on a 4-fold site of Ga, with 3 As at 2.50 to 2.51 Å and 1 Ga at 3.05 Å. One Ga lies 0.47 Å from a 4-fold site of As, with 3 Ga at 2.39 to 2.49 Å and 1 Mg at 3.05 Å. Those two atoms are 3.05 Å apart. Its largest moments, in μB, are 0.21 on Ga, 0.12 on Ga and 0.12 on Ga.", "energy_eV": {"HSE06": 2935.948}, "of_which_Kumagai_Oba_correction_eV": 0, "nearest_atoms": ["Mg -0.89 0.89 0.85", "Ga 0.89 -0.89 -0.85", "Ga 2.04 -2.05 0.90", "Ga 1.99 0.94 -2.11", "Ga -0.94 -2.00 -2.11", "As -2.26 2.26 -0.73", "As 0.72 2.24 2.23", "As -2.24 -0.72 2.23"], "next_state_found": {"method": "HSE06", "higher_by_eV": {"HSE06": 0.62}, "net_spin_μB": 3, "structure": "One Mg lies on a 4-fold site of Ga, with 3 As at 2.52 Å and 1 Ga at 2.69 Å. One Ga lies on a 4-fold site of As, with 3 Ga at 2.54 to 2.56 Å and 1 Mg at 2.69 Å. Those two atoms are 2.69 Å apart. Its largest moments, in μB, are 0.94 on Ga, 0.24 on Ga, 0.22 on Ga, 0.22 on Ga and 0.20 on Mg."}}, {"method": "HSE06, with r²SCAN's change to the finer mesh in its energy", "charge": -1, "stable_for_fermi_levels_eV": [0.26, 1.29], "net_spin_μB": 0, "structure": "One Mg lies on a 4-fold site of Ga, with 3 As at 2.51 to 2.52 Å and 1 Ga at 2.95 Å. One Ga lies 0.41 Å from a 4-fold site of As, with 3 Ga at 2.39 Å and 1 Mg at 2.95 Å. Those two atoms are 2.95 Å apart.", "energy_eV": {"HSE06": 2936.212}, "of_which_Kumagai_Oba_correction_eV": 0.108, "nearest_atoms": ["Mg -0.86 -0.84 -0.85", "Ga 0.86 0.84 0.85", "Ga 2.01 -0.90 2.02", "Ga 2.00 1.98 -0.92", "Ga -0.91 1.98 2.00", "As -2.25 0.72 -2.24", "As 0.73 -2.24 -2.23", "As -2.23 -2.24 0.73"], "next_state_found": {"method": "HSE06", "higher_by_eV": {"HSE06": 0.65}, "net_spin_μB": 2, "structure": "One Mg lies on a 4-fold site of Ga, with 3 As at 2.53 to 2.54 Å and 1 Ga at 2.65 Å. One Ga lies on a 4-fold site of As, with 3 Ga at 2.38 to 2.48 Å and 1 Mg at 2.65 Å. Those two atoms are 2.65 Å apart. Its largest moments, in μB, are 0.65 on Ga, 0.21 on Mg, 0.17 on Ga and 0.17 on Ga."}}, {"method": "HSE06, with r²SCAN's change to the finer mesh in its energy", "charge": -2, "stable_for_fermi_levels_eV": [1.29, 1.35], "net_spin_μB": 1, "structure": "One Mg lies on a 4-fold site of Ga, with 3 As at 2.54 Å and 1 Ga at 2.64 Å. One Ga lies on a 4-fold site of As, with 3 Ga at 2.37 Å and 1 Mg at 2.64 Å. Those two atoms are 2.64 Å apart. Its largest moments, in μB, are 0.39 on Ga and 0.22 on Mg.", "energy_eV": {"HSE06": 2937.506}, "of_which_Kumagai_Oba_correction_eV": 0.392, "nearest_atoms": ["Mg -0.76 -0.77 -0.76", "Ga 0.76 0.77 0.76", "Ga -0.83 2.00 2.01", "Ga 2.01 2.00 -0.83", "Ga 2.00 -0.82 2.00", "As 0.69 -2.24 -2.24", "As -2.24 -2.24 0.69", "As -2.23 0.69 -2.23"]}], "search": {"charges_tried": [-5, -4, -3, -2, -1, 0, 1, 2, 3, 4, 5], "r2SCAN_relaxations_in_the_small_cell": 478, "r2SCAN_relaxations_in_the_main_cell": 52, "HSE06_relaxations": 16}, "host_crystal": {"lattice": "relaxed in r²SCAN", "primitive_cell_Å": ["2.8335 -2.8335 0.0000", "-2.8335 0.0000 -2.8333", "2.8335 2.8335 0.0000"], "atoms_Å": ["Ga 0.0000 0.0000 0.0000", "As 1.4167 -1.4167 -1.4167"], "static_permittivity_in_r2SCAN_xx_yy_zz": [13.6, 13.6, 13.6], "supercells": {"small": {"atoms": 64, "nearest_image_Å": 11.3}, "main": {"atoms": 216, "nearest_image_Å": 17.0, "matrix": [[3, 6, 3], [3, 0, 3], [3, 0, -3]], "k_point": [0.23, -0.23, -0.25]}, "large": {"atoms": 440, "nearest_image_Å": 23.7}}}, "notes_on_the_results": {"notes_with_values_in_HSE06_unless_they_name_another_method": ["Ga_As(+1) has another spin within 0.1 eV, so its spin is undecided.", "Ga_As(0) has another spin within 0.1 eV, so its spin is undecided."]}, "run_times": ["search of many r²SCAN relaxations, four at a time, in the small cell, 15 runs (64 atoms): 618 to 2,534 s each on 16 vCPUs (AMD EPYC).", "r²SCAN relaxation, in the main cell: 72 s on 32 vCPUs (AMD EPYC).", "r²SCAN relaxation, in the main cell, 53 runs: 7 to 36 s each on one H100.", "HSE06 band edges, in the primitive cell (2 atoms): 15 s on 32 vCPUs (AMD EPYC).", "r²SCAN band edges, in the primitive cell, 2 runs (2 atoms): 6 to 25 s each on 32 vCPUs (AMD EPYC).", "HSE06 relaxation, in the main cell, 17 runs: 16 to 95 s each on one H100.", "r²SCAN single point, in the main cell on 2×2×2 k-points: 273 s on 32 vCPUs (AMD EPYC).", "r²SCAN single point, in the main cell on 2×2×2 k-points, 21 runs: 11 to 24 s each on one H100.", "r²SCAN single point, in the main cell, 7 runs: 5 to 9 s each on one H100.", "r²SCAN relaxation, in the large cell, 6 runs: 14 to 56 s each on one H100."]}